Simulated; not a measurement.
{"formula": "Sc2Si2O7", "space_group": "C2/m", "property": "point defect", "of": {"defect": "interstitial Si"}, "method": {"name": "HSE06 supercell at one k-point, with the atoms held where r²SCAN left them after a search in PBEsol, and corrected for its size", "program": "VASP 6.6.1, with our DFT code for the band gap and the permittivities, and pydefect 0.10.1 for the correction", "known_error": "This sort of defect wasn't checked systematically, but donors' levels deeper than 0.1 eV were 0.3 eV from measured ones on average, and anion vacancies' 0.5 eV."}, "notes": ["Charges from +4 to 0 were calculated, in a supercell of 88 atoms whose images lie 10.2 Å apart. There, at one mean-value k-point, away from Γ, VASP relaxed 19 defect structures with PBEsol, and then, with r²SCAN, the best at each charge that the defect held. A relaxation stops, often at its first step in the second functional, once it is predicted to gain under 4 meV more in the first or 8 meV in the second, and that gain is counted. One that runs out of steps may have up to 50 meV left. The size correction (after Kumagai and Oba) uses a static permittivity of 8.6 to 11.3 by axis.", "Each charge's spin was chosen in PBEsol, at a k-point that splits degenerate levels, so a higher one may be the true one. Only its likeliest places were calculated, so a lower one may have been missed. Only the nearest neighbours are listed, so longer bonds may be left out.", "The remaining notes are on the crystal's structure and ground state.", "The gap in r²SCAN is typically 20 to 30% too narrow, by our tests."], "caution": "Some of these results are doubtful; see the notes after them.", "structure": {"cell": {"a": 6.514, "b": 8.5, "c": 4.688, "beta": 102.81}, "sites": [["Sc", "4g", 0, 0.3097, 0], ["Si", "4i", 0.2239, 0, 0.408], ["O", "2c", 0, 0, 0.5], ["O", "4i", 0.3939, 0, 0.7204], ["O", "8j", 0.2359, 0.1575, 0.2131]], "relaxed_in": "r²SCAN", "starting_structure": "a measured one from the Crystallography Open Database"}, "values": {"host_band_gap_eV": 6.39, "stable_charges": [4, 2, 1, 0], "further_charges_may_be_stable": true, "transition_levels": [{"charges": "+4/+2", "above_valence_band_eV": 3.22, "below_conduction_band_eV": 3.17}, {"charges": "+2/+1", "above_valence_band_eV": 4.26, "below_conduction_band_eV": 2.13}, {"charges": "+1/0", "above_valence_band_eV": 4.47, "below_conduction_band_eV": 1.92}]}, "ground_state": {"method": "r²SCAN", "program": "our DFT code", "energy_above_hull_meV_per_atom": 0, "magnetic_order": "none"}, "notes_on_the_results": {"notes": ["VASP then ran HSE06 on five of the defect's structures and on the perfect cell, with the atoms held. Those are the states that were stable in r²SCAN or might become so, and the hybrid hasn't tested any other charge. The valence-band top is the perfect cell's highest level, moved by r²SCAN's step from its k-point to the true top, and the gap of 6.4 eV is HSE06's by our DFT code.", "As the Fermi level rises through the gap, the defect's charge goes from +4 to +2, then +1, then 0. (+4/+2) lies 3.22 eV above the valence-band top and 3.17 eV below the conduction-band bottom. It takes more than one electron at once (negative U), and there the charge +3 lies 0.45 eV higher. (+2/+1) lies 4.26 eV above the valence-band top and 2.13 eV below the conduction-band bottom. (+1/0) lies 4.47 eV above the valence-band top and 1.92 eV below the conduction-band bottom. No negative state was found to be stable in the gap.", "Counting from the valence-band top, the study from r²SCAN's energies, in the same gap, has (+4/+2) at 3.19 eV; (+2/+1) at 4.12 eV; (+1/0) at 4.42 eV.", "At a charge of +2, it has 3 O at 1.75 to 1.82 Å, and 2 O atoms have moved 0.8 to 0.9 Å off their sites. At a charge of +1, with one unpaired electron and 66% of the atoms' spin on one Sc and one Si, it has 2 O at 1.77 to 1.81 Å, and one Sc atom has moved 0.8 Å away from it. At a charge of 0, it has 2 O at 1.84 to 1.89 Å, and 2 O atoms have moved 0.7 to 0.8 Å away from it. At a charge of +4, it has 5 O at 1.69 to 1.81 Å, and one Sc atom has moved 1.6 Å away from it.", "No run was made at a negative charge, since the search stops where PBEsol shows no level of the defect's own for more electrons, so such a state isn't ruled out.", "The charge +1 is stable by only 0.10 eV, which is within this method's error, so it may not be stable at all. HSE06 often makes so wide a gap too narrow, by a few tenths of an eV or, in the widest, by over 2 eV, so levels may lie further from one edge or both than is given, and one just inside the true gap may be missed."]}, "run_times": {"this_property": ["Our DFT code, r²SCAN single point (11 atoms, 80 k-points): 6 s on 4 vCPUs (AMD EPYC).", "Our DFT code, HSE06 single point with band energies (11 atoms, 48 k-points, bands at 2 k-points): 16 s on 16 vCPUs (AMD EPYC).", "Our DFT code, r²SCAN single point with band energies (11 atoms, 144 k-points, bands at 4 k-points): 8 s on 4 vCPUs (AMD EPYC).", "Our DFT code, r²SCAN DFPT Γ-point phonons, permittivity and Born charges with their ground state (11 atoms, 80 k-points, further k-points of its own for the field's response): 67 s on 16 vCPUs (Intel Xeon).", "pydefect, finite-size charge corrections, 22 runs: 2 to 4 s each on 4 vCPUs (AMD EPYC), summing to 62 s.", "Its runs, timed or not, include those on the perfect crystal, and the semilocal search for the defect's structures."]}}